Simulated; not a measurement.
{"title": "HF turning OH into H₂O, with a second HF as the proton's relay, on amorphous InGaZnO₄ with 6.9 OH per nm², with its F going to In", "sort": "an anion's removal by an acid", "process": "chemical etching, by neutral molecules or atoms in a vacuum, with no ions, light or solvent", "equation": "*In + *OH + HF(g) + HF(g) → *In–F + HF(g) + H₂O(g)", "notation": "A star marks an atom that is bound to the rest of the solid, a dot a dangling bond, and (g) one molecule or atom in the gas.", "surface": "amorphous InGaZnO₄ with 6.9 OH per nm².", "molecules": ["HF, hydrogen fluoride"], "series": [{"series": "A molecule parts over two of the surface's atoms (the etchant: HF; the surface: amorphous InGaZnO₄ with 6.9 OH per nm²; the atoms to which its halves are drawn: In and OH)", "what_changes": "the proton's relay", "here": "HF"}, {"series": "A molecule parts over two of the surface's atoms (the etchant: HF; the proton's relay: HF; the atoms to which its halves are drawn: a cation and OH)", "what_changes": "the surface and its site", "here": "amorphous InGaZnO₄ with 6.9 OH per nm²; In and OH"}], "method": {"slab": "The slab was cut from a glass that the learned potential PET-MAD-S 1.6 quenched from the melt, and that r²SCAN+rVV10 relaxed to zero stress. Its lower part is held, and carries three split water molecules. That potential placed the water, and annealed the slab, and r²SCAN+rVV10 then chose among several forms. For this record DFT relaxed all but the 49 held atoms of the slab's 105 (Ga₁₂In₁₂Zn₁₂H₁₄O₅₅), in a periodic cell of 10.83 by 10.76 Å at 88° (1.16 nm²) that is 27.5 Å high.", "dft": "Plane-wave PAW DFT, with a cutoff of 570 eV (around which the plane waves fade out), the Γ point alone, Gaussian smearing of 0.01 eV and a dipole correction. Each gas is one molecule in a box, at the same cutoff. Structures were converged on r²SCAN+rVV10's own forces, to 0.03 eV/Å unless a doubt says otherwise, by our optimiser, in which a learned potential only chooses the next point. Each energy is then a single point with a search for lower electronic states, magnetic ones included. The values in HSE06-D3(BJ), rev-vdW-DF2, RPBE and ωB97M-V are such single points on r²SCAN+rVV10's structures, and not those methods' own minima or saddles. RPBE has no dispersion term, so can put a state that dispersion binds, as it does a large adsorbed molecule, far too high.", "search": "Paths were searched with the potential PET-MAD (PET-MAD-S 1.6, learned from r²SCAN without spin), with D3(BJ) added. From 3 choices of reacting atoms it relaxed 169 poses with the bonds half made, tried to climb from 26 of them to saddles, and drove the bonds from 16 other starts, and found 36 paths, repeats included. 6 of the lowest paths were then tried in DFT. The record gives one that runs downhill from the gas if there is one, and otherwise the lowest, preferring those without side reactions. Each saddle has a negative curvature in DFT, and was followed down on both sides. A lower path, or another reaction altogether, may exist. Any barrier between the gas and the path's start wasn't searched for in DFT. Beside those counts, a second search from 40 new starts, with another learned potential, offered DFT two further paths. The path that is given came from it. The lowest product was also sought by a second search, from new starts.", "zero_point_terms": "They are harmonic, from the vibrations of 18 atoms at and around the reacting bonds, with all the others held.", "warnings": "The optimiser's points go through the program's interface for dynamics, which can warn of a trajectory's energy whenever the search jumps to an unrelated structure. A real change of electronic state at a given structure shows against its single point, and is then listed as a doubt."}, "known_errors": ["This sort of step hasn't been checked against measurements. Where 17 saddles from the same search were set against experiments, mostly for small molecules on silicon and metals, r²SCAN+rVV10's energy from the gas was off by 0.38 eV on average (70% of their mean size), and too low in 16.", "In a random 44 steps with a whole barrier, a harder search from another seed moved that by a mean 0.04 eV (3%), and lowered no highest saddle by over 0.05 eV, but in two it found only a barrier 0.3 or 0.5 eV (5 or 48%) higher. Of eight with a partial or stray path, it lowered one by 1.05 eV (75% of those barriers' mean). Of 11 with no barrier, it gave a saddle in one. ", "Energies are electronic ones, extrapolated to no smearing, with no zero-point, thermal or entropy terms and no spin–orbit coupling. They hold for this slab and coverage, and the slab's size wasn't varied for this case."], "doubts": ["This is one patch of 1.2 nm² of one glass, whose sites differ from each other and from other patches'.", "Some of these results are doubtful; see the notes after them."], "reacting_bonds": {"mechanism_searched": "The molecule's F goes to In. Its H goes to OH, which leaves as H₂O. The proton goes by way of a second HF, which takes it and gives up one of its own.", "site_and_mechanism": "over two bonded atoms", "bonds_to_form": ["In63–F106", "F108–H107", "O100–H109"], "bonds_to_break": ["F106–H107", "F108–H109"], "bonds_free_to_break_or_stay": ["O100–In63", "O100–Zn75"]}, "outcome": "One saddle was found on the path. The step's largest rise is from the path's end to the products apart.", "values": [{"quantity": "barrier, for a later part of the step", "definition": "The energy of the saddle less that of the path's start.", "eV": {"r²SCAN+rVV10": 0.06, "HSE06-D3(BJ)": 0.12, "rev-vdW-DF2": 0.12, "RPBE": 0.13, "ωB97M-V": 0.05}, "agreement": "The slab's 4 methods with dispersion span 0.07 eV.", "zero_point_term_to_add_eV": {"r²SCAN+rVV10": 0.03}}, {"quantity": "saddle's energy from the gas, for a later part of the step", "definition": "The energy of the saddle less that of the reactants apart. It's negative where the saddle lies below the gas's level.", "eV": {"r²SCAN+rVV10": -1.78, "HSE06-D3(BJ)": -1.69, "rev-vdW-DF2": -1.73, "RPBE": -1.34, "ωB97M-V": -1.57}, "agreement": "The slab's 4 methods with dispersion agree on the sign, and span 0.21 eV, or 12% of r²SCAN+rVV10's value. RPBE, without dispersion, has the same sign as r²SCAN+rVV10.", "zero_point_term_to_add_eV": {"r²SCAN+rVV10": 0.2}}, {"quantity": "reverse barrier, for a part of the step", "definition": "The energy of the saddle less that of the path's end.", "eV": {"r²SCAN+rVV10": 0.09, "HSE06-D3(BJ)": 0.05, "rev-vdW-DF2": 0.02, "RPBE": 0.1, "ωB97M-V": 0.12}, "agreement": "The slab's 4 methods with dispersion span 0.10 eV.", "zero_point_term_to_add_eV": {"r²SCAN+rVV10": -0.02}}, {"quantity": "largest rise"}, {"quantity": "adsorption energy", "definition": "The energy of the adsorbed complex less that of the reactants apart. It's negative where the gas binds, before it reacts. Only places near the reacting sites were searched.", "eV": {"r²SCAN+rVV10": -1.6, "HSE06-D3(BJ)": -1.54, "rev-vdW-DF2": -1.52, "RPBE": -1.08, "ωB97M-V": -1.41}, "agreement": "The slab's 4 methods with dispersion agree on the sign, and span 0.19 eV, or 12% of r²SCAN+rVV10's value. RPBE, without dispersion, has the same sign as r²SCAN+rVV10.", "zero_point_term_to_add_eV": {"r²SCAN+rVV10": 0.18}}, {"quantity": "reaction energy", "definition": "The energy of the products apart less that of the reactants apart. It's negative where the step releases energy. The surface after was relaxed from this path's end, and may not be in its lowest form.", "eV": {"r²SCAN+rVV10": -0.44, "HSE06-D3(BJ)": -0.45, "rev-vdW-DF2": -0.46, "RPBE": -0.63, "ωB97M-V": -0.44}, "agreement": "The slab's 4 methods with dispersion agree on the sign, and span 0.02 eV, or 5% of r²SCAN+rVV10's value. RPBE, without dispersion, has the same sign as r²SCAN+rVV10.", "zero_point_term_to_add_eV": {"r²SCAN+rVV10": 0.0}}, {"quantity": "reaction energy before anything leaves", "definition": "The energy of the path's end less that of the reactants apart.", "eV": {"HSE06-D3(BJ)": -1.75, "rev-vdW-DF2": -1.75, "RPBE": -1.44, "ωB97M-V": -1.69}, "zero_point_term_to_add_eV": {"r²SCAN+rVV10": 0.22}}, {"quantity": "desorption energy of what leaves"}], "notes": ["A separate search over sites and conformers found no product of this equation alone that lies more than 0.05 eV below this path's.", "In the potential, 6 of the 36 paths that were found reached the product with no saddle.", "No rate is given, since the barrier or the vibrations that were calculated don't support one."], "states": {"about": "All of these are r²SCAN+rVV10's, unless a key names another method. An atom's number is its place in the cell, and a bonded neighbour is any atom within about 1.3 times the sum of the covalent radii, which at a saddle can be a mere contact. Energies count from the surface before the step, with any arriving gas far away. An imaginary wavenumber is from DFT's curvature along a direction that the optimiser's model gave, so its size is a lower limit. Stiff vibrations are the harmonic ones above 1300 cm⁻¹, of the atoms around the reacting bonds alone. A slab's gap and edges are those of the whole thin slab at its k-points, surface states and underside included, so they aren't the material's own. Where a molecule has no bound empty level, its LUMO is a state of its box. The dipole is the whole cell's, and is positive where its positive end is on top.", "in_order": [{"state": "the surface before the step", "is": "a minimum", "lengths_Å": {"O100–In63": 2.1, "O100–Zn75": 2.16}, "stiff_vibrations_per_cm": [3727, 3794, 3803, 3837], "bonded_neighbours_Å": {"In63": "O68 2.05, O100 2.10, O82 2.11, O76 2.21, O72 2.23", "Zn75": "O68 1.94, O61 1.98, O80 2.06, O100 2.16, O49 2.19", "O100": "H101 0.97, In63 2.10, Zn75 2.16"}, "bader_charges_e": {"In63": 1.98, "Zn75": 1.35, "O100": -1.25}, "gap_eV": {"r²SCAN+rVV10": 1.91, "HSE06-D3(BJ)": 3.06}, "band_edges_from_the_vacuum_eV": {"r²SCAN+rVV10": {"highest_filled": -5.87, "lowest_empty": -3.96}, "HSE06-D3(BJ)": {"highest_filled": -6.7, "lowest_empty": -3.64}}, "dipole_e_Å": -0.32}, {"state": "the first arriving gas", "is": "a molecule of HF", "lengths_Å": {"F106–H107": 0.92}, "stiff_vibrations_per_cm": [4095], "bonded_neighbours_Å": {"F106": "H107 0.92", "H107": "F106 0.92"}, "bader_charges_e": {"F106": -0.72, "H107": 0.72}, "homo_lumo_gap_eV": {"r²SCAN+rVV10": 9.73, "HSE06-D3(BJ)": 10.74}}, {"state": "the second arriving gas", "is": "a molecule of HF", "lengths_Å": {"F108–H109": 0.92}, "stiff_vibrations_per_cm": [4095], "bonded_neighbours_Å": {"F108": "H109 0.92", "H109": "F108 0.92"}, "bader_charges_e": {"F108": -0.72, "H109": 0.72}, "homo_lumo_gap_eV": {"r²SCAN+rVV10": 9.73, "HSE06-D3(BJ)": 10.74}}, {"state": "the adsorbed complex", "is": "a minimum off the path, the lowest that was found with the gas whole, which may lie at another site", "energy_eV": -1.6, "lengths_Å": {"F108–H107": 3.64, "F106–H107": 0.97, "F108–H109": 1.01, "H107–O100": 1.54}, "stiff_vibrations_per_cm": [2410, 3004, 3565, 3657, 3681, 3796], "bonded_neighbours_Å": {"O100": "H101 0.98, In63 2.14", "F106": "H107 0.97", "H107": "F106 0.97", "F108": "H109 1.01", "H109": "F108 1.01"}, "bader_charges_e": {"O100": -1.25, "F106": -0.78, "H107": 0.72, "F108": -0.8, "H109": 0.72, "sum over the atoms from the gas": -0.14}, "gap_eV": {"r²SCAN+rVV10": 2.22, "HSE06-D3(BJ)": 3.35}, "dipole_e_Å": -1.06}, {"state": "the path's start", "is": "a minimum", "energy_eV": -1.85, "lengths_Å": {"In63–F106": 3.7, "F108–H107": 1.07, "O100–H109": 1.02, "F106–H107": 1.21, "F108–H109": 1.45, "O100–In63": 2.18, "O100–Zn75": 3.54}, "stiff_vibrations_per_cm": [1345, 1676, 1726, 2832, 2859, 3364, 3612, 3852], "bonded_neighbours_Å": {"In63": "O68 2.04, O82 2.08, O76 2.13, O100 2.18, O72 2.21", "Zn75": "O68 1.89, O61 1.94, O80 2.01, O49 2.03", "O100": "H101 0.98, H109 1.02, In63 2.18", "F106": "H107 1.21", "H107": "F108 1.07, F106 1.21", "F108": "H107 1.07", "H109": "O100 1.02"}, "bader_charges_e": {"In63": 1.99, "Zn75": 1.32, "O100": -1.28, "F106": -0.79, "H107": 0.73, "F108": -0.78, "H109": 0.68, "sum over the atoms from the gas": -0.16}, "gap_eV": {"r²SCAN+rVV10": 2.2, "HSE06-D3(BJ)": 3.34}, "dipole_e_Å": -0.94}, {"state": "the saddle", "is": "a saddle", "energy_eV": -1.78, "lengths_Å": {"In63–F106": 2.8, "F108–H107": 1.02, "O100–H109": 1.0, "F106–H107": 1.3, "F108–H109": 1.55, "O100–In63": 2.21, "O100–Zn75": 3.7}, "angles_deg": {"H107–F106–In63": 102, "O100–In63–F106": 72, "F106–H107–F108": 168, "H109–F108–H107": 88, "F108–H109–O100": 168, "In63–O100–H109": 115, "Zn75–O100–H109": 97}, "imaginary_wavenumber_per_cm": 52, "stiff_vibrations_per_cm": [1675, 2267, 3146, 3252, 3341, 3631, 3844], "bonded_neighbours_Å": {"In63": "O68 2.03, O82 2.09, O76 2.15, O100 2.21, O72 2.25", "Zn75": "O68 1.88, O61 1.94, O80 2.03, O49 2.03", "O100": "H101 0.99, H109 1.00, In63 2.21", "F106": "none", "H107": "F108 1.02", "F108": "H107 1.02", "H109": "O100 1.00"}, "bader_charges_e": {"In63": 2.0, "Zn75": 1.33, "O100": -1.26, "F106": -0.81, "H107": 0.73, "F108": -0.78, "H109": 0.67}, "gap_eV": {"r²SCAN+rVV10": 2.2, "HSE06-D3(BJ)": 3.34}, "dipole_e_Å": -0.94, "other_bonds_since_the_reactants": "Ga51–O68 parted"}, {"state": "the path's end", "is": "a minimum", "lengths_Å": {"In63–F106": 2.18, "F108–H107": 0.99, "O100–H109": 0.98, "F106–H107": 1.38, "F108–H109": 1.68, "O100–In63": 2.28, "O100–Zn75": 3.81}, "stiff_vibrations_per_cm": [1682, 2757, 3366, 3423, 3641, 3746, 3835], "bonded_neighbours_Å": {"In63": "O68 2.03, O82 2.10, O76 2.21, O100 2.28, O72 2.37, F106 2.18", "Zn75": "O68 1.88, O61 1.94, O80 2.03, O49 2.03", "O100": "H109 0.98, H101 0.98, In63 2.28", "F106": "In63 2.18", "H107": "F108 0.99", "F108": "H107 0.99", "H109": "O100 0.98"}, "bader_charges_e": {"In63": 2.03, "Zn75": 1.32, "O100": -1.25, "F106": -0.8, "H107": 0.74, "F108": -0.78, "H109": 0.65}, "gap_eV": {"r²SCAN+rVV10": 2.2, "HSE06-D3(BJ)": 3.33}, "dipole_e_Å": -0.85, "other_bonds_since_the_reactants": "Ga51–O68 parted"}, {"state": "the surface after the step", "is": "a minimum", "lengths_Å": {"In63–F106": 2.02}, "stiff_vibrations_per_cm": [3759, 3808, 3835], "bonded_neighbours_Å": {"In63": "F106 2.02, O68 2.04, O82 2.10, O76 2.20, O72 2.22", "Zn75": "O68 1.90, O61 1.96, O80 1.98, O49 2.05", "F106": "In63 2.02"}, "bader_charges_e": {"In63": 2.02, "Zn75": 1.33, "F106": -0.78}, "gap_eV": {"r²SCAN+rVV10": 2.2, "HSE06-D3(BJ)": 3.33}, "band_edges_from_the_vacuum_eV": {"r²SCAN+rVV10": {"highest_filled": -6.6, "lowest_empty": -4.4}, "HSE06-D3(BJ)": {"highest_filled": -7.42, "lowest_empty": -4.1}}, "dipole_e_Å": -0.62}, {"state": "the first leaving gas", "is": "a molecule of HF", "lengths_Å": {"F108–H107": 0.92}, "stiff_vibrations_per_cm": [4091], "bonded_neighbours_Å": {"H107": "F108 0.92", "F108": "H107 0.92"}, "bader_charges_e": {"H107": 0.72, "F108": -0.72}, "homo_lumo_gap_eV": {"r²SCAN+rVV10": 9.74, "HSE06-D3(BJ)": 10.74}}, {"state": "the second leaving gas", "is": "a molecule of H₂O", "lengths_Å": {"O100–H109": 0.96}, "stiff_vibrations_per_cm": [1642, 3813, 3913], "bonded_neighbours_Å": {"O100": "H109 0.96, H101 0.96", "H109": "O100 0.96"}, "bader_charges_e": {"O100": -1.14, "H109": 0.57}, "homo_lumo_gap_eV": {"r²SCAN+rVV10": 7.22, "HSE06-D3(BJ)": 7.97}}]}, "structures": {"about": "Positions in Å of the reacting groups and the atoms that hold them, with the vacuum along +z. The minima and saddles are r²SCAN+rVV10's. The slab is periodic in its plane, so two bonded atoms may be printed a cell apart.", "the path's start": "O49 2.69 -0.59 13.31; O61 2.54 -2.03 15.73; In63 1.64 2.76 16.16; O68 1.49 1.29 14.76; O72 1.00 4.10 14.53; Zn75 1.49 -0.59 14.95; O76 3.72 3.16 16.35; O80 -0.43 -1.16 14.83; O82 0.95 4.46 17.14; O100 1.06 1.46 17.80; H101 0.36 0.79 17.63; F106 4.67 1.27 17.68; H107 3.81 0.79 18.38; F108 2.97 0.36 18.91; H109 1.81 0.99 18.31", "the path's end": "O49 2.67 -0.58 13.32; O61 2.53 -2.06 15.73; In63 1.80 2.63 16.31; O68 1.45 1.27 14.84; O72 1.04 4.05 14.57; Zn75 1.49 -0.60 14.97; O76 3.77 3.64 16.26; O80 -0.45 -1.19 14.83; O82 1.01 4.37 17.19; O100 0.57 1.61 17.93; H101 -0.05 0.89 17.65; F106 3.26 1.29 17.23; H107 2.93 0.74 18.45; F108 2.50 0.44 19.29; H109 1.16 1.18 18.59"}, "notes_on_the_results": {"doubts": ["At the path's start F106–H107 and F108–H109 parted already. No saddle was located for that, and one may lie higher.", "By the path's start O100 has already moved by over 1 Å, with Zn75–O100 parted. No saddle was located for that, and one may lie higher."]}, "run_times": ["search for the step's paths with the learned potential PET-MAD and D3(BJ) (109 atoms): 2,698 s on 16 vCPUs (AMD EPYC).", "starts for a second search with the learned potential PET-MAD and D3(BJ) (109 atoms): 499 s on 8 vCPUs (AMD EPYC).", "searches for saddles and their ends with a learned potential, and not DFT (109 atoms): 53 s on one shared H100.", "single points on a second search's paths with the learned potential PET-MAD and D3(BJ) (109 atoms): 456 s on 4 vCPUs (AMD EPYC).", "r²SCAN+rVV10 relaxation, with the learned potential PET-MAD choosing the steps, 11 runs (104 to 109 atoms): 37 to 204 s each on 16 vCPUs (AMD EPYC, Intel Xeon).", "r²SCAN+rVV10 single point, with a search for lower electronic states, 14 runs (104 to 109 atoms): 45 to 92 s each on 16 vCPUs (AMD EPYC, Intel Xeon).", "r²SCAN+rVV10 relaxation of a molecule in the DFT code, with the learned potential PET-MAD choosing the steps, 3 runs (2 to 3 atoms): 11 to 19 s each on 8 vCPUs (AMD EPYC).", "r²SCAN+rVV10 single point of a molecule in the DFT code, with a search for lower electronic states, 3 runs (2 to 3 atoms): 17 to 18 s each on 8 vCPUs (AMD EPYC).", "r²SCAN+rVV10 search for saddles and their ends in the DFT code, with the learned potential PET-MAD choosing the steps (109 atoms): 1,713 s on 16 vCPUs (AMD EPYC).", "search for the lowest product with the learned potential PET-MAD and D3(BJ), 2 runs (107 to 109 atoms): 307 to 454 s each on 16 vCPUs (AMD EPYC).", "first guesses at the step's saddles with the learned potential PET-MAD and D3(BJ) (107 atoms): 446 s on 16 vCPUs (AMD EPYC).", "relaxations with a learned potential, and not DFT (104 atoms): 47 s on one shared H100.", "checks of the proposed structures with the learned potential PET-MAD and D3(BJ) (107 atoms): 36 s on 8 vCPUs (AMD EPYC).", "relaxations with the learned potential PET-MAD and D3(BJ) (104 atoms): 180 s on 8 vCPUs (AMD EPYC).", "rev-vdW-DF2 single point of a molecule in the DFT code, with a search for lower electronic states, 3 runs (2 to 3 atoms): 9 to 14 s each on 8 vCPUs (AMD EPYC).", "RPBE single point of a molecule in the DFT code, with a search for lower electronic states, 3 runs (2 to 3 atoms): 6 to 9 s each on 8 vCPUs (AMD EPYC).", "HSE06-D3(BJ) single point of a molecule in the DFT code, with a search for lower electronic states, 3 runs (2 to 3 atoms): 12 to 15 s each on 8 vCPUs (AMD EPYC).", "ωB97M-V single point of a molecule in the DFT code, with a search for lower electronic states, 3 runs (2 to 3 atoms): 30 to 43 s each on 8 vCPUs (AMD EPYC).", "rev-vdW-DF2 single point, with a search for lower electronic states, 2 runs (105 to 109 atoms): 33 to 61 s each on 16 vCPUs (AMD EPYC).", "RPBE single point, with a search for lower electronic states, 2 runs (105 to 109 atoms): 26 to 44 s each on 16 vCPUs (AMD EPYC).", "HSE06-D3(BJ) single point, with a search for lower electronic states, 2 runs (105 to 109 atoms): 13 to 19 s each on one H200.", "ωB97M-V single point, with a search for lower electronic states, 2 runs (105 to 109 atoms): 23 to 26 s each on one H200.", "rev-vdW-DF2 single points on 4 structures in the DFT code, with a search for lower electronic states (109 atoms): 143 s on 16 vCPUs (AMD EPYC).", "RPBE single points on 4 structures in the DFT code, with a search for lower electronic states (109 atoms): 132 s on 16 vCPUs (AMD EPYC).", "HSE06-D3(BJ) single points on 4 structures in the DFT code, with a search for lower electronic states (109 atoms): 86 s on one H200.", "ωB97M-V single points on 4 structures in the DFT code, with a search for lower electronic states (109 atoms): 89 s on one H200.", "r²SCAN+rVV10 force constants by finite differences in the DFT code, 6 runs (104 to 109 atoms): 488 to 1,139 s each on 16 vCPUs (AMD EPYC).", "r²SCAN+rVV10 force constants by finite differences in the DFT code, 3 runs (2 to 3 atoms): 25 to 50 s each on 8 vCPUs (AMD EPYC)."]}